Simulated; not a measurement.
{"formula": "La2MnRh3Ge4", "space_group": "P-4m2", "property": "vacancy", "of": {"defect": "Ge vacancy", "site": ["Ge", "2g", 0, 0.5, 0.87], "charge": 0}, "method": {"name": "r²SCAN supercell, relaxed in a fixed cell", "program": "dft", "known_error": "In 25 pure metals the vacancy's energy was 0.3 eV from the measured one on average and up to 1.1 eV off; no alloy or metallic compound was checked, and of magnetic compounds only two oxides, whose O vacancies were 0.3 and 0.9 eV too high."}, "notes": ["It is in an antiferromagnetic supercell of 60 atoms that repeats every 9.3 Å.", "In the compound the chemical potential of Ge is at most its element's, and wherever it is lower, the vacancy costs less by as much.", "An element's sites are numbered in the order in which the structure lists them.", "The remaining notes are on the crystal's structure and ground state.", "r²SCAN can give a metal moments that are too large, or that the real one lacks, and can choose the wrong order."], "caution": "The crystal's structure or ground state is in some doubt; see the notes after the results.", "structure": {"cell": {"a": 4.182, "c": 10.756}, "sites": [["La", "2g", 0, 0.5, 0.252], ["Mn", "1a", 0, 0, 0], ["Rh", "1b", 0.5, 0.5, 0], ["Rh", "1c", 0.5, 0.5, 0.5], ["Rh", "1d", 0, 0, 0.5], ["Ge", "2g", 0, 0.5, 0.621], ["Ge", "2g", 0, 0.5, 0.87]], "relaxed_in": "r²SCAN", "starting_structure": "a guess, made by putting other elements into another crystal's structure, and relaxing or resizing it with learned potentials"}, "values": {"formation_energy_with_its_atom_put_in_its_element_eV": 2.1, "the_same_with_no_atom_moved_eV": 2.55, "element_as": "Ge (space group Fd-3m)", "change_of_net_moment_muB": 0.0}, "ground_state": {"method": "r²SCAN", "program": "dft", "energy_above_hull_meV_per_atom": 4, "magnetic_order": "antiferromagnetic"}, "notes_on_the_results": {"notes": ["Of the sites that DFT relaxed, the cheapest is Ge2.", "Relaxing moves the nearest atoms: 2 Mn by 0.49 Å inwards; 2 Rh by 0.17 Å outwards; 1 Ge by 0.01 Å inwards. The only distance that shortens by 0.4 Å or more, to under 3.6 Å, is Mn–Mn, from 4.18 to 3.14 Å.", "A learned potential (PET-OMat) gave DFT its first guesses, and found no other low minimum by pushing the atoms around this vacancy. From the undistorted crystal, DFT reached the same energy. Also relaxed: another Ge2, 0.09 eV higher (its largest move is Mn's 0.51 Å and its shortest new contact is Mn–Mn at 3.22 Å); Ge1, 0.76 eV higher (its largest move is La's 0.11 Å); another Ge1, 0.79 eV higher (its largest move is La's 0.10 Å). Part of that comparison is only on the relaxation's coarser k-points.", "The remaining notes are on the crystal's structure and ground state.", "In its magnetic order, a distortion shifts atoms by up to 0.01 Å, which is averaged out in the structure that is given."]}, "run_times": {"this_property": ["The learned potential PET-OMat, relaxations of a supercell with a vacancy (59 atoms, 4 defect positions): 44 s on 16 vCPUs (AMD EPYC).", "r²SCAN relaxation in a fixed cell, 7 runs (18 k-points, spin-polarised): from 4.4 min (60 atoms, 5 steps) to 7.7 min (59 atoms, 6 steps) on 16 vCPUs (Intel Xeon), summing to 40 min.", "r²SCAN single point, 5 runs (spin-polarised): from 2.3 min (59 atoms, 18 k-points) to 11 min (20 atoms, 432 k-points) on 16 vCPUs (Intel Xeon), summing to 24 min.", "r²SCAN single point (20 atoms, 54 k-points, spin-polarised): 3.5 min on 4 vCPUs (Intel Xeon).", "r²SCAN single point, 2 runs (59 atoms, 144 k-points, spin-polarised): 5.7 to 13 min each on 32 vCPUs.", "Together these used 27 vCPU-hours.", "Its runs, timed or not, include those on the perfect crystal, but not any shared ones behind its element's energy."]}}